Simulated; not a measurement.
{"formula": "Zr4Ru7Si6", "space_group": "Im-3m", "property": "plasma frequency and Fermi velocity", "method": {"name": "r²SCAN", "program": "The DFT code and BoltzTraP2 26.3.1", "known_error": "In our tests on 28 metals, its plasma frequencies missed the measured ones by 13% in the median and were mostly too high, most of all in the magnets Fe and FeSn, at 1.7 and 2.6 times the measured."}, "notes": ["BoltzTraP2 interpolated the bands from 47 irreducible k-points. The sums over the Fermi surface are at 300 K, without spin–orbit coupling. The plasma frequency is Drude's, unscreened. All electrons are taken to have one mean free path λ, which isn't calculated. Correlations that make electrons heavier are left out."], "values": {"plasma_frequency_eV": 1.59, "rms_fermi_velocity_1e5_m_per_s": 1.7, "resistivity_times_mean_free_path_1e-16_ohm_m2": 34.7}, "structure": {"cell": {"a": 8.027}, "sites": [["Zr", "8c", 0.25, 0.25, 0.25], ["Ru", "2a", 0, 0, 0], ["Ru", "12d", 0.25, 0, 0.5], ["Si", "12e", 0.3131, 0, 0]], "relaxed_in": "r²SCAN", "starting_structure": "a calculated one from the Alexandria database"}, "ground_state": {"method": "r²SCAN", "program": "dft", "energy_above_hull_meV_per_atom": 46, "magnetic_order": "none"}, "notes_on_the_results": {"notes": ["On their own k-mesh, these sums have 0.51 states per eV and atom at the Fermi level."]}, "run_times": {"this_property": ["r²SCAN single point with band energies (17 atoms, 6×6×6 k-mesh, bands at 20 k-points): 30 s on 4 vCPUs (Intel Xeon).", "r²SCAN single point with band energies, 2 runs (17 atoms, 6×6×6 k-mesh): 5 s (bands at 47 k-points) and 40 s (bands at 320 k-points) on 16 vCPUs.", "BoltzTraP2, band interpolation and Boltzmann transport, 2 runs (17 atoms, 8 bands): 4 s (20 irreducible k-points) and 4 s (47 irreducible k-points) on 4 vCPUs (AMD EPYC).", "Together these used 15 vCPU-minutes."]}}